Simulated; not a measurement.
{"subject": "rutile GeO₂ with Sb on 2.08% of the Ge sites (7.5×10²⁰ cm⁻³)", "series": ["Dopants on 2.08% of the Ge sites of rutile GeO₂ (7.5×10²⁰ cm⁻³)", "Sb on Ge in rutile GeO₂"], "host": {"name": "rutile GeO₂", "space_group": "P4_2/mnm", "conventional_vectors_ang": {"a": [4.412, 0.0, 0.0], "b": [0.0, 4.412, 0.0], "c": [0.0, 0.0, 2.87]}, "about": "Its lattice was relaxed beforehand in our DFT code, with r²SCAN.", "conduction_edge_at": "Γ", "valence_edge_at": "Γ"}, "cell": {"about": "One neutral dopant in a periodic cell with the undoped lattice, so the dopants form an ordered array, all of them substitutional, with no pairs, clusters or compensating defects. It doesn't show whether so much can be dissolved, or how much of it would be active in a real sample. In particular, one neutral dopant can't form a negative DX centre by taking another's electron.", "formula": "Ge47O96Sb", "nearest_dopants_apart_ang": 12.3, "vectors_ang": [[8.823, 0.0, 8.61], [0.0, 8.823, 8.61], [0.0, -8.823, 8.61]]}, "structure": {"method": "r²SCAN in VASP 6.6.1 (our patched build), on a k-mesh of 3×3×3, through Γ, with our own optimiser. PBEsol first relaxed 6 starts with no symmetry in a cell of 72 atoms: the dopant on its site, with its neighbours moved out or in, with a bond broken in either of two ways, and shaken. r²SCAN then relaxed the lowest few there, each with the symmetry that it nearly had, and the best once more with no symmetry and a bond stretched. The lowest, and up to three others that might be lower at this concentration, were then relaxed in this cell. A form with less symmetry is taken only if it's lower by about 0.03 eV. In r²SCAN, a dopant whose valence differs from the replaced atom's began with a moment, and unless one is given lost it, or was lower without it. A hybrid's own relaxation, which wasn't run, might trap a carrier that this leaves free.", "site": "Ge site, beside 6 O", "point_group": "mmm", "keeps_the_site's_symmetry": true, "dopant's_move_ang": 0.0, "bonds_ang": ["O 1.959", "O 1.959", "O 1.959", "O 1.959", "O 1.961", "O 1.961"], "the_replaced_atom's_bonds_ang": ["O 1.878", "O 1.878", "O 1.878", "O 1.878", "O 1.908", "O 1.908"], "atoms_near_the_dopant_ang": ["Sb 0.000 0.000 0.000", "O 0.880 -0.880 -1.513", "O 0.880 -0.880 1.513", "O -0.880 0.880 -1.513", "O -0.880 0.880 1.513", "O 1.387 1.387 0.000", "O -1.387 -1.387 0.000", "Ge 0.000 0.000 2.945", "Ge 0.000 0.000 -2.945", "O 1.336 -3.041 0.000", "O 3.041 -1.336 0.000", "O -3.041 1.336 0.000", "O -1.336 3.041 0.000", "O 1.349 1.349 2.876", "O 1.349 1.349 -2.876", "O -1.349 -1.349 2.876", "O -1.349 -1.349 -2.876", "Ge 2.238 -2.238 -1.448", "Ge 2.238 -2.238 1.448", "Ge -2.238 2.238 -1.448", "Ge -2.238 2.238 1.448", "Ge 2.238 2.238 1.459", "Ge 2.238 2.238 -1.459", "Ge -2.238 -2.238 1.459", "Ge -2.238 -2.238 -1.459", "O 0.861 3.548 1.437", "O 3.548 0.861 1.437", "O 0.861 3.548 -1.437", "O 3.548 0.861 -1.437", "O -3.548 -0.861 1.437", "O -0.861 -3.548 1.437", "O -3.548 -0.861 -1.437", "O -0.861 -3.548 -1.437"]}, "lattice_strain": {"method": "r²SCAN in VASP 6.6.1 (our patched build): the doped cell's stress, less the undoped cell's and corrected for the plane waves' cutoff and the forces left on its atoms, over the host's stiffness. This is the strain that would free the cell, to first order, averaged over the dopant's orientations. It includes the free carriers' own effect. The bands below are at the undoped lattice, and the gap's further change is the undoped host's under this strain, in r²SCAN.", "known_error": "Against measured lattices, for 17 dopants in Si, Ge, diamond, GaAs, GaSb and two oxides, the median error in the strain over the dopants' density was 0.25 Å³, or 9%, with every sign right, which passed our check. In those oxides, Nb's in SrTiO₃ was 1% too large, and Sn's in In₂O₃ 37% too small. It has no layered host.", "mean_linear_strain_percent": 0.347, "by_axis_percent": {"across c": 0.301, "along c": 0.437}, "linear_strain_over_the_dopants'_density_ang3": 4.65, "gap's_further_change_eV": -0.149}, "bands": {"method": "Each method is a self-consistent run in VASP 6.6.1 (our patched build) on the structure above, with a Gaussian smearing of 0.08 eV and no spin–orbit coupling. Our own script unfolds its orbitals by projecting them on the host's Bloch states. A doped cell's band edge is where most of the weight of the host's edge state has gone, so the dopant's own states may lie in the gap beyond it. Where the dopant splits degenerate states, an edge or valley is the mean of those that fold onto one k-point of the cell. Changes are from the same cell with no dopant, and an edge's own shift is against the mean potential at the cores of the host's atoms beyond the dopant's neighbours. A share on an atom is that of the weight within all the atoms' spheres. Carriers count as free where over half of their orbital (or 35%, if that gives a whole number of them) lies on the host's few states nearest the edge, or nearly all on its nearest dozen, and the edge itself holds some. Two filled orbitals that share one such state evenly count as one. The plane waves reach 430 eV, with the PAW files Ge_d_GW, O_GW and Sb_GW. The undoped host's Fermi surface for that many carriers comes from fine k-meshes of its primitive cell, in the same method, at 0 K, and gives the rigid bands' values. The unfolded band's shift and slope at one pair of k-points then give the values with the dopant, and those with the same carriers in a uniform background in its place. Those points lie away from the array's Bragg planes, on HSE06's surface for the nearest of 0.5, 1, 2 or 3 carriers in the cell. An ordered array also slows an orbital just by mixing in the host's states that it folds nearby, as a random alloy wouldn't. So the slope is divided by that which the same mixture of up to 14 of the nearest would have in the rigid bands. The Fermi level and the edges keep the array's repulsion between those states, except among nearly level ones, whose mean is taken. The optical mass is ne²/ε₀ωp², with ωp unscreened, so a measured plasma edge lies lower by about √ε∞. It has no enhancement by phonons. None of these functionals has the carriers' dynamical screening, which narrows a real doped crystal's gap, and only the hybrid has part of their exchange. The absorption edge is the lowest vertical transition that the carriers don't block, whether or not it's allowed, with no excitons or band tails. The band that holds no carriers is taken to shift as its edge does. The array folds host states near the conduction edge onto each other, and the dopant's self-consistent potential mixes them. The scattering potential is the root-mean-square matrix element between those that first become nearly level, about 1.07 eV from the edge and 0.62 Å⁻¹ apart, times the cell's volume. Where a second band is nearly level at the same wavevector, the mean includes the element with it too, which may be zero by symmetry. In the Born approximation the rate of scattering between them goes as its square. It isn't a mobility, and says nothing of scattering between other states. It's left out where the dopant mixes them strongly with further levels.", "known_error": "The masses missed our check against measured plasma energies: for 10 pairs of host and dopant, HSE06's median error was 32%, and the meta-GGAs' 19 to 34%. In HSE06, Mo in In₂O₃ got no mass, and counts as a miss. P in Ge was within 1%, Sn in In₂O₃ about 10% too light, C in GaAs 45% too heavy, and Nb in SrTiO₃ 65% too light. Two labs' masses for Al in ZnO themselves differ by a factor of 1.8. The rise of the absorption edge, or of the Fermi level over the valence edge, missed our check: for 10 donors in oxides and GaN, HSE06's was always above the measured one, by a median of 0.24 eV, or 82%, and the meta-GGAs' by 0.23 to 0.29 eV. It had the right order in 39 of the 41 pairs of one lab's samples that differ by over 0.05 eV. The gap's narrowing by carriers missed our check: for Si in β-Ga₂O₃ and Zn in GaAs, HSE06 gave only about 12% of that inferred from measurements, and the meta-GGAs about 5%. In our tests on F in ZnO and Al in Si, a cutoff of 620 eV with finer grids moved the meta-GGAs' change of gap, Fermi level and mass by at most 1%. For Al in 54 atoms of Si, a finer k-mesh moved HSE06's by 3%, 1% and under 1%. The array's shape matters. For 147 dopants in two shapes of cell, scaled to one concentration, r²SCAN's change of gap differed by a median of 0.012 eV (28% of it), and for one in ten by over 0.04 eV, or more than its own size. Between two shapes of cell, for 120 donors and acceptors in r²SCAN, the dopant's effect on the Fermi level differed by a median of 0.006 eV (2% of its depth), and for one in ten by over 0.04 eV (9%). Its effect on the mass differed by under 4% of the mass for nine in ten.", "r²SCAN, a meta-GGA": {"k_mesh": "3×3×3, through Γ", "spin": "It was run without spin.", "outcome": "Each dopant gives 1 free electron to the host's conduction band, or 7.5×10²⁰ cm⁻³.", "undoped_gap_eV": 2.453, "gap_change_eV": -0.033, "conduction_edge": {"shift_eV": -0.067, "weight_kept_percent": 99, "on_the_dopant_percent": 3.0}, "valence_edge": {"shift_eV": -0.035, "weight_kept_percent": 99, "on_the_dopant_percent": 0.0}, "free_electrons": {"with_the_dopant": {"fermi_level_above_the_conduction_edge_eV": 0.877, "fermi_level_above_the_valence_edge_eV": 3.297, "absorption_edge's_rise_eV": 0.991, "optical_mass_in_electron_masses": 0.417, "unscreened_plasma_energy_eV": 1.57}, "undoped_in_a_uniform_background": {"gap_change_eV": 0.001, "fermi_level_above_the_conduction_edge_eV": 0.897, "absorption_edge's_rise_eV": 1.046, "optical_mass_in_electron_masses": 0.412, "unscreened_plasma_energy_eV": 1.58}, "undoped_with_rigid_bands": {"fermi_level_above_the_conduction_edge_eV": 0.896, "absorption_edge's_rise_eV": 1.043, "optical_mass_in_electron_masses": 0.412, "optical_mass_by_axis": {"across c": 0.447, "along c": 0.356}, "unscreened_plasma_energy_eV": 1.58, "states_at_the_fermi_level_per_eV_cm3": 1.5e+21}, "rigid_bands'_change_with_spin_orbit_coupling": {"fermi_level's_depth_eV": 0.0, "optical_mass_percent": 0}}, "band_at_the_fermi_surface": {"slope_over_the_undoped_band's": 0.99, "with_only_the_seven_nearest_put_down_to_the_array": 0.99, "with_the_array's_own_slowing": 0.96, "weight_kept_percent": 96, "on_the_dopant_percent": 4.7, "mostly_in_its_shell": "s", "on_the_replaced_atom_when_undoped_percent": 1.2}, "scattering_potential_for_electrons_eV_ang3": 99.0}, "TASK, a meta-GGA made for band gaps": {"k_mesh": "3×3×3, through Γ", "spin": "It was run without spin.", "outcome": "Each dopant gives 1 free electron to the host's conduction band, or 7.5×10²⁰ cm⁻³.", "undoped_gap_eV": 3.378, "gap_change_eV": -0.058, "conduction_edge": {"shift_eV": -0.093, "weight_kept_percent": 98, "on_the_dopant_percent": 4.0}, "valence_edge": {"shift_eV": -0.035, "weight_kept_percent": 99, "on_the_dopant_percent": 0.0}, "free_electrons": {"with_the_dopant": {"fermi_level_above_the_conduction_edge_eV": 0.799, "fermi_level_above_the_valence_edge_eV": 4.12, "absorption_edge's_rise_eV": 0.893, "optical_mass_in_electron_masses": 0.438, "unscreened_plasma_energy_eV": 1.53}, "undoped_in_a_uniform_background": {"gap_change_eV": -0.006, "fermi_level_above_the_conduction_edge_eV": 0.836, "absorption_edge's_rise_eV": 0.982, "optical_mass_in_electron_masses": 0.426, "unscreened_plasma_energy_eV": 1.55}, "undoped_with_rigid_bands": {"fermi_level_above_the_conduction_edge_eV": 0.834, "absorption_edge's_rise_eV": 0.986, "optical_mass_in_electron_masses": 0.427, "optical_mass_by_axis": {"across c": 0.459, "along c": 0.375}, "unscreened_plasma_energy_eV": 1.55, "states_at_the_fermi_level_per_eV_cm3": 1.6e+21}}, "band_at_the_fermi_surface": {"slope_over_the_undoped_band's": 0.98, "with_only_the_seven_nearest_put_down_to_the_array": 0.97, "with_the_array's_own_slowing": 0.91, "weight_kept_percent": 91, "on_the_dopant_percent": 7.2, "mostly_in_its_shell": "s", "on_the_replaced_atom_when_undoped_percent": 1.2}, "scattering_potential_for_electrons_eV_ang3": 140.0}, "LAK, a meta-GGA made for gaps and bonding": {"k_mesh": "3×3×3, through Γ", "spin": "It was run without spin.", "outcome": "Each dopant gives 1 free electron to the host's conduction band, or 7.5×10²⁰ cm⁻³.", "undoped_gap_eV": 2.869, "gap_change_eV": -0.032, "conduction_edge": {"shift_eV": -0.067, "weight_kept_percent": 99, "on_the_dopant_percent": 3.3}, "valence_edge": {"shift_eV": -0.035, "weight_kept_percent": 98, "on_the_dopant_percent": 0.0}, "free_electrons": {"with_the_dopant": {"fermi_level_above_the_conduction_edge_eV": 0.853, "fermi_level_above_the_valence_edge_eV": 3.69, "absorption_edge's_rise_eV": 0.969, "optical_mass_in_electron_masses": 0.42, "unscreened_plasma_energy_eV": 1.57}, "undoped_in_a_uniform_background": {"gap_change_eV": 0.003, "fermi_level_above_the_conduction_edge_eV": 0.874, "absorption_edge's_rise_eV": 1.025, "optical_mass_in_electron_masses": 0.414, "unscreened_plasma_energy_eV": 1.58}, "undoped_with_rigid_bands": {"fermi_level_above_the_conduction_edge_eV": 0.874, "absorption_edge's_rise_eV": 1.022, "optical_mass_in_electron_masses": 0.415, "optical_mass_by_axis": {"across c": 0.449, "along c": 0.36}, "unscreened_plasma_energy_eV": 1.57, "states_at_the_fermi_level_per_eV_cm3": 1.6e+21}}, "band_at_the_fermi_surface": {"slope_over_the_undoped_band's": 0.99, "with_only_the_seven_nearest_put_down_to_the_array": 0.98, "with_the_array's_own_slowing": 0.95, "weight_kept_percent": 95, "on_the_dopant_percent": 5.0, "mostly_in_its_shell": "s", "on_the_replaced_atom_when_undoped_percent": 1.2}, "scattering_potential_for_electrons_eV_ang3": 100.0}, "no_result": {"HSE06": "It wasn't run in this cell."}, "agreement": "The methods agree on the number of free carriers. At the undoped lattice the gap narrows in r²SCAN, TASK and LAK. Against the rigid bands', the optical mass changes by no more than 8% in r²SCAN, TASK and LAK."}, "run_times": ["PBEsol relaxation of a doped cell in VASP, 6 runs (72 atoms): 198 to 590 s each on 8 vCPUs (AMD EPYC, Intel Xeon).", "r²SCAN relaxation of a doped cell in VASP, 3 runs (72 to 144 atoms): 1,106 to 3,008 s each on 32 vCPUs (AMD EPYC, Intel Xeon).", "r²SCAN bands of the doped cell in VASP (144 atoms): 1,382 s on 32 vCPUs (AMD EPYC).", "r²SCAN bands of the undoped cell in VASP (144 atoms): 1,900 s on 32 vCPUs (Intel Xeon).", "r²SCAN bands of the undoped cell with carriers in a uniform background in VASP (144 atoms): 1,897 s on 32 vCPUs (Intel Xeon).", "TASK bands of the doped cell in VASP (144 atoms): 2,419 s on 32 vCPUs (Intel Xeon).", "TASK bands of the undoped cell in VASP (144 atoms): 1,331 s on 32 vCPUs (Intel Xeon).", "TASK bands of the undoped cell with carriers in a uniform background in VASP (144 atoms): 1,499 s on 32 vCPUs (AMD EPYC).", "LAK bands of the doped cell in VASP (144 atoms): 3,384 s on 32 vCPUs (AMD EPYC).", "LAK bands of the undoped cell in VASP (144 atoms): 2,506 s on 32 vCPUs (AMD EPYC).", "LAK bands of the undoped cell with carriers in a uniform background in VASP (144 atoms): 2,001 s on 32 vCPUs (Intel Xeon).", "r²SCAN stress of the doped cell in VASP (144 atoms): 3,725 s on 32 vCPUs (AMD EPYC).", "r²SCAN stress of the undoped cell in VASP (144 atoms): 1,690 s on 32 vCPUs (Intel Xeon)."]}